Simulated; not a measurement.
{"formula": "KNaAmTaO5", "space_group": "P4/nmm", "property": "orbital make-up of the electronic states", "method": {"name": "r²SCAN, with Löwdin's projections of the states", "program": "our DFT code", "known_error": "In our tests on 61 crystals, our DFT code and VASP agreed within 0.05 eV on a centre and 1 point on a share nine times in ten, but another choice of orbitals often changes a share by 10 to 60% of itself, and typically moves a centre by 0.1 eV, or by 0.3 for an early metal's d and 0.7 for a metal's p."}, "notes": ["Our DFT code projects the states on free atoms' orbitals, made orthogonal by Löwdin's method, and our own script averages over energy, so counts and shares are approximate.", "A shell's centre is the mean energy of the middle 80% of its filled states, over all its element's atoms, and its marks are the means around their 10% and 90% points. Its count includes its share of the bonds, so a formally empty shell has one too.", "What a shell has below the lowest energy that is counted, as in the 2s bands of N, O and F, is left out, so its count can be short.", "Energies are from the valence-band top, and states are counted down to −12 eV, or −17 for K 3p. A shell may have gaps between its marks, so its centre is a mean and needn't be a level. Weight in a distant band can pull a mark far out, and the centre too.", "In reality the 5f states of Am are much changed by spin–orbit coupling and by correlation, which are left out, so their figures are only a rough guide.", "The shares of the highest filled and the lowest empty state are means over any states that are degenerate with them. Those within 0.3 eV can differ, since a flatter band nearby can outweigh that state.", "The rest of the states lies in shells that aren't named, such as most elements' outer s, or in no orbital, as between the atoms. Most metals' empty p shells aren't projected on, so their neighbours' counts and shares take in part of that weight.", "The d shell of Am is wide enough to take in part of the neighbours' states, so its weight in the filled states can be too high.", "These states are calculated without spin–orbit coupling, which would split Ta 5d.", "The remaining notes are on the crystal's structure and ground state.", "Nearly all the compounds of Am from which the hull is built are copies of like elements' compounds, so a missing competing phase is likelier than usual.", "A partly filled 5f shell has several states in r²SCAN, and a calculation can end in one that is up to 0.1 eV per atom above the lowest, with another gap and another ranking of the magnetic orders. In our tests against measurement, r²SCAN bound trivalent americium too weakly, by about 0.8 eV for each Am atom, and tetravalent by 0.4. So it can make americium divalent where it really isn't.", "The ground state's moments on americium are the spins alone, without the orbital moments that spin–orbit coupling brings. In trivalent americium, the usual kind, the orbital moment cancels the spin, so americium may really have no moment.", "r²SCAN puts the filled 5f levels of americium too high and the empty ones too low, so the real gap may be much wider than r²SCAN's, as it was by 1.5 to 2 eV in our tests of three dioxides.", "With spin–orbit coupling a gap in r²SCAN is usually too narrow, so it needn't be nearer the real one than the gap without.", "r²SCAN can choose the wrong magnetic order, or give one to a crystal that really has none."], "values": {"filled_shells": {"K 3p": {"electrons_per_atom": 6.0, "centre_eV": -14.58, "lower_mark_eV": -14.6, "upper_mark_eV": -14.5}, "Am 6d": {"electrons_per_atom": 1.1, "centre_eV": -4.66, "lower_mark_eV": -5.8, "upper_mark_eV": -3.0}, "Am 5f": {"electrons_per_atom": 6.3, "centre_eV": -0.55, "lower_mark_eV": -2.2, "upper_mark_eV": -0.1}, "Ta 5d": {"electrons_per_atom": 2.5, "centre_eV": -5.25, "lower_mark_eV": -5.8, "upper_mark_eV": -4.5}, "O 2p": {"electrons_per_atom": 4.9, "centre_eV": -3.96, "lower_mark_eV": -5.5, "upper_mark_eV": -2.6}}, "shares_within_0.3_eV_of_the_valence_band_top_percent": {"Am 5f": 91, "O 2p": 7, "Ta 5d": 1, "the rest": 1}, "shares_within_0.3_eV_of_the_conduction_band_bottom_percent": {"Am 5f": 85, "O 2p": 11, "the rest": 3}, "shares_of_the_highest_filled_state_percent": {"Am 5f": 86, "O 2p": 13, "the rest": 1}, "shares_of_the_lowest_empty_state_percent": {"Am 5f": 87, "O 2p": 9, "the rest": 4}}, "structure": {"origin_choice": 2, "cell": {"a": 5.716, "c": 8.224}, "sites": [["K", "2a", 0.75, 0.25, 0], ["Na", "2c", 0.25, 0.25, 0.242], ["Am", "2b", 0.75, 0.25, 0.5], ["Ta", "2c", 0.25, 0.25, 0.742], ["O", "2c", 0.25, 0.25, 0.9659], ["O", "8j", 0.0192, 0.0192, 0.6714]], "relaxed_in": "r²SCAN", "starting_structure": "a guess, made by putting other elements into another crystal's structure, with its cell estimated from like compounds, by learned potentials and a fit to DFT's volumes"}, "ground_state": {"method": "r²SCAN", "program": "our DFT code", "energy_above_hull_meV_per_atom": 0, "magnetic_order": "antiferromagnetic"}, "notes_on_the_results": {"notes": ["The highest energy at which K 3p holds most of the states is −14.46 eV, and the next band begins 8.15 eV above that."]}, "run_times": {"this_property": ["Our DFT code, r²SCAN single point with density of states (18 atoms, 75 k-points, 700-point k-mesh for the density of states, spin-polarised): 69 s on 16 vCPUs (Intel Xeon)."]}}